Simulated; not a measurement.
{"material": "amorphous Zr₄₇Si₂₉Y₂₄ oxide", "nominal_atomic_percent": {"O": 65.28, "Si": 10.07, "Y": 8.33, "Zr": 16.32}, "how_its_cells_were_made": "The learned potential PET-MAD-S 1.6 cooled 6 melts of about 98 atoms (starting temperature 4100 to 4400 K) at 90 to 97 K/ps, with its pressure corrected to DFT's, to 45% of their starting temperature, and then to 300 K in a few ps. VASP, in r²SCAN+rVV10 without spin, then relaxed each glass's atoms and volume at 0 K. Springs kept the hot anions from pairing. So fast a quench leaves more disorder than a real glass has, and the composition may really crystallise or unmix.", "cells": 6, "density": {"method": "The volume that VASP's r²SCAN+rVV10 gave after the learned potential's quench.", "known_error": "It was 4% from the measured density (root mean square) in 45 oxide glasses and dense films.", "g_per_cm3": 4.54}, "thermal_conductivity": {"method": "Calculated by the harmonic theory of Allen and Feldman, in r²SCAN+rVV10 without spin, by our plane-wave PAW DFT code. That relaxed each cell's atoms again at its volume, to 0.003 eV/Å, and found its force constants by perturbation theory, at 500 eV and Γ. They were interpolated to 4×4×4 wavevectors, with the long-ranged forces of the Born charges. A mode's diffusivity sums its couplings to the others by the heat flux, and we gave that sum's delta function a Gaussian's standard deviation of 1.2 meV, which is four spacings of the lower half of the modes. The modes have Bose–Einstein statistics, and the structure is frozen at every temperature. Anharmonicity, the long free paths of sound waves, any electrons' heat and a film's interfaces are left out.", "known_error": "It usually reads low, and it failed its check on films. For about 55 bulk oxide glasses at room temperature, it gave a median 0.8 of the measured value, and 0.65 to 1.1 for eight in ten. About a quarter of those were measured as diffusivities, which we multiplied by our own heat capacities. For 19 oxide and nitride films the median was 0.8 too, but that range was 0.5 to 1.6, and it predicted the changes between one laboratory's films no better than assuming none. In–Zn and In–Ga–Zn oxides read 0.45 to 0.75, and no oxide of Hf or Zr could be checked. Other temperatures are nearly unchecked, and the cold values can be much lower still, as Si₃N₄'s was at 100 K.", "numerical_tests": "In tests on three to fourteen oxide cells each, other k-points, a higher cutoff or HSE06 moved the value at 300 K by under 2%. Twice the atoms moved Al₂O₃'s by 2%, and SiO₂'s by −1 ± 8%. VASP's force constants, with our own sum, agreed within 3% in two cells.", "at_300_k_w_per_m_k": 0.855, "its_standard_error_over_the_cells": 0.01, "by_cell_at_300_k_w_per_m_k": {"1": 0.859, "2": 0.853, "3": 0.851, "4": 0.817, "5": 0.899, "6": 0.853}, "thermal_diffusivity_at_300_k_mm2_per_s": 0.375, "by_temperature_w_per_m_k": {"100 K": 0.437, "150 K": 0.602, "200 K": 0.717, "250 K": 0.797, "300 K": 0.855, "400 K": 0.928, "500 K": 0.97, "600 K": 0.996}}, "minimum_thermal_conductivity": {"method": "Cahill and Pohl's formula, for comparison, with the speeds of sound from Voigt's averages of VASP's r²SCAN+rVV10 elastic constants. For those a learned potential proposed how the ions follow a strain.", "known_error": "For about 75 oxides and nitrides, the value at 300 K was a median 1.0 times the measured one, and 0.7 to 1.6 for eight in ten. Such cells' Young's moduli average about a fifth under the measured ones, so the speeds are probably a tenth low.", "longitudinal_and_transverse_speeds_km_per_s": [5.83, 3.03], "at_300_k_w_per_m_k": 1.0, "at_high_temperature_w_per_m_k": 1.2}, "thermodynamics": {"method": "Our harmonic sums over the same r²SCAN+rVV10 modes of our DFT code, at constant volume.", "known_error": "They weren't checked against measurements. They leave out anharmonicity, expansion, the glass transition and the configurational entropy.", "heat_capacity_j_per_g_k": {"100 K": 0.197, "150 K": 0.306, "200 K": 0.39, "250 K": 0.454, "300 K": 0.503, "400 K": 0.569, "500 K": 0.608, "600 K": 0.633}, "vibrational_entropy_at_300_k_j_per_k_and_mole_of_atoms": 18.0, "zero_point_energy_mev_per_atom": 77.2}, "vibrations": {"method": "Our sums over the same harmonic r²SCAN+rVV10 modes and Allen–Feldman diffusivities of our DFT code, with the cells pooled. A participation ratio is 1 where all atoms share a mode's energy equally.", "known_error": "They weren't checked against measurements. In four cells of various glasses, VASP's wavenumbers agreed within about 5 cm⁻¹ (root mean square). So small a cell describes the lowest band poorly, and overstates a localised mode's participation ratio.", "columns": ["per cent of the modes", "their mean diffusivity in mm²/s", "per cent of the conductivity at 300 K", "their mean participation ratio at Γ", "per cent of the infrared intensity at Γ, by the Born charges of every cell"], "by_wavenumber_per_cm": {"0 to 100": [6.6, 0.736, 18.0, 0.28, 0.9], "100 to 200": [17.3, 0.49, 30.3, 0.36, 4.7], "200 to 300": [17.0, 0.35, 19.8, 0.43, 11.8], "300 to 400": [14.4, 0.275, 11.8, 0.39, 16.4], "400 to 500": [12.9, 0.271, 9.0, 0.35, 17.8], "500 to 600": [10.5, 0.272, 6.2, 0.32, 13.6], "600 to 700": [5.8, 0.275, 2.8, 0.22, 6.3], "700 to 800": [3.6, 0.148, 0.8, 0.13, 4.2], "800 to 900": [3.8, 0.092, 0.4, 0.1, 7.1], "900 to 1000": [4.9, 0.161, 0.7, 0.12, 10.2], "1000 to 1100": [2.6, 0.165, 0.3, 0.07, 6.0], "1100 to 1200": [0.4, 0.066, 0.0, 0.03, 0.9], "1200 to 1300": [0.1, 0.018, 0.0, 0.02, 0.2]}}, "dielectric_response": {"method": "Perturbation theory in r²SCAN+rVV10 by our DFT code, on a shifted 2×2×2 mesh, with the ions' part from the harmonic modes at Γ. One soft mode can dominate that part in a cell, so these are medians over every cell.", "known_error": "These weren't themselves checked against measurements. In 356 oxide cells both constants were a median 2% above those of a method in VASP, whose static constant erred by about 25% against measured oxides. That one was 1.6 to 1.8 times too high for five of nine films with much La or Zr, and only 0.4 to 0.6 of the four highest measured constants, those of Nb₂O₅, SrTa₂O₆, LaLuO₃ and a bismuth borate.", "electronic_dielectric_constant": 3.72, "static_dielectric_constant": 15.7, "mean_born_charges_e": {"O": -2.25, "Si": 3.48, "Y": 3.85, "Zr": 4.87}}, "run_times": ["r²SCAN+rVV10 relaxation, perturbation theory with a field and Allen–Feldman sums in our DFT code, 6 runs (98 atoms): 360 to 703 s each on 16 vCPUs (AMD EPYC, Intel Xeon)."]}